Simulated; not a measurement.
{"material": "P4/nmm HfSiS(001) on P-6m2 TaN(11-20)", "family": "joints between two conductors", "design": {"substrate": "TaN P-6m2", "film": "HfSiS", "fit": 1}, "method": "One abrupt interface between two stoichiometric slabs in vacuum, at 0 K, with the film strained to the substrate. Indices are on the axes of each space group's standard setting. Each crystal was relaxed beforehand in r²SCAN+rVV10 in VASP. The learned potential PET-MAD ranked its faces and endings, and with D3 chose the arrangement, and but for magnetic metals and some other magnets set the film's thinning and inner displacements and each slab's far face, which DFT holds as they are. r²SCAN+rVV10 in our DFT code (PAW, 480 eV, dipole correction) relaxed up to 6 Å on each side of the interface, and the same atoms of each slab alone, for up to three pairs of endings. The values are those of the pair with the highest work of separation less the cost of its two cuts, which is the potential's less what the bare slabs gain in DFT.", "check_against_measurements": {"summary": "The works were compared with published values for 30 pairs. The 6 pairs of solid elements, whose values rest on estimated surface energies, were 0.27 J/m² off (root mean square), but the 24 of a metal on a carbide, nitride or boride, mostly measured as liquid drops and then raised by 28% (the median by which the solid metals' calculated surface energies exceed their liquids' measured surface tensions), were 1.3 J/m² too high on average, and their differences hardly beat predicting none (1.15 against 1.26 J/m²). The work functions of 41 faces, nearly all of elements, were 0.31 eV off, and 0.11 eV too low on average. Works between other compounds, and the distance, are unchecked. About a fifth of the library was added after this comparison: most of its magnets, ordered alloys and semimetals, every crystal of over 24 atoms, and those with Pr, Nd or a noble gas.", "properties": {"work of separation": {"bar": "missed, with an error in a change of 1.18 J/m², against a bar of 0.45 and 1.44 for predicting no change", "least_change_taken_as_resolved": "1.45 J/m²"}, "contact potential": {"bar": "missed, with an error in a change of 0.41 eV, against a bar of 0.30 and 0.82 for predicting no change", "least_change_taken_as_resolved": "0.45 eV"}}}, "warnings": ["Nothing tests how far the two crystals would react in time, or whether this interface could be grown. Other faces, endings or oxygen contents can give very different values."], "caution": "Some of these results are doubtful; see the notes after them.", "substrate": {"formula": "TaN", "space_group": "P-6m2", "lattice_lengths_A": [2.931, 2.931, 2.881], "face": "(11-20)", "cells_in_the_ending": 1, "outer_planes_before_relaxing": "TaN, TaN at 1.5 Å, TaN at 2.9 Å", "on_the_relaxed_bare_face": "each element's outermost atom lies at a depth of 0.0 Å for Ta and 0.1 Å for N", "bare_work_function_eV": 4.68}, "film": {"formula": "HfSiS", "space_group": "P4/nmm", "lattice_lengths_A": [3.515, 3.515, 7.999], "face": "(001)", "cells_in_the_ending": 1, "outer_planes_before_relaxing": "S, Hf at 0.9 Å", "on_the_relaxed_bare_face": "each element's outermost atom lies at a depth of 0.0 Å for S, 1.0 Å for Hf and 3.2 Å for Si", "note": "The lattice lengths are the unstrained crystal's, and the bare levels the strained film's.", "bare_work_function_eV": 4.76}, "fit": "6 cells of HfSiS(001) on 5 of TaN(11-20), with [1-20] along [1-10-2], in 73.1 Å² and 152 atoms; the film is strained by +1.0% and −2.3% in the plane and +0.8% along its normal", "values": {"work_of_separation_J_per_m2": 1.7, "shortest_distance_across_A": 2.51, "contact_potential_eV": 0.07}, "standard_errors": {}, "definitions": {"work_of_separation_J_per_m2": "The energy to part the interface into two relaxed slabs, with the film still strained.", "shortest_distance_across_A": "The shortest distance between an atom of the substrate and one of the film.", "contact_potential_eV": "The film's work function less the substrate's, on the bare faces that join."}, "search": ["the learned potential PET-MAD, with D3's dispersion, relaxed 32 placings, and has a work of separation of 1.95 J/m² for this one", "TaN ends, before relaxing and in one cell of its face, in TaN, TaN at 1.5 Å, TaN at 2.9 Å", "HfSiS ends, before relaxing and in one cell of its face, in S, Hf at 0.9 Å"], "other_endings": [], "bonding": "shortest distance across 2.51 Å (S–Ta, the film's atom first); contacts within 1.17 times their covalent radii and 0.7 Å of both atoms' shortest: S–Ta 10.9 per nm² at 2.51–3.02 Å", "structure": {"cell_A": [[-5.762, 5.076, 0.0], [-8.642, -5.076, 0.0], [0.0, 0.0, 40.32]], "symbols": "Ta N Ta N Ta N Ta N Ta N Ta N Ta N Ta N Ta N Ta N Ta N Ta N Ta N Ta N Ta N Ta N Ta N Ta N Ta N Ta N Ta N Ta N Ta N Ta N Ta N Ta N Ta N Ta N Ta N Ta N Ta N Ta N Ta N Ta N Ta N Ta N Ta N Ta N Ta N Ta N S Hf Si Si Hf S S Hf Si Si Hf S S Hf Si Si Hf S S Hf Si Si Hf S S Hf Si Si Hf S S Hf Si Si Hf S S Hf Si Si Hf S S Hf Si Si Hf S S Hf Si Si Hf S S Hf Si Si Hf S S Hf Si Si Hf S S Hf Si Si Hf S", "substrate_atoms": 80, "positions_from_the_learned_potential_A": [[-5.76, -2.67, 6.94], [-10.08, 0.94, 6.98], [-11.52, 0.01, 8.26], [-4.32, -1.69, 8.29], [-5.76, -2.54, 9.78], [-10.08, 0.84, 9.8], [-11.52, 0.0, 11.23], [-4.32, -1.68, 11.24], [-5.76, -2.54, 12.71], [-10.08, 0.85, 12.71], [-11.52, 0.0, 14.18], [-4.32, -1.69, 14.13], [-5.75, -2.54, 15.65], [-10.07, 0.83, 15.71], [-11.52, -0.08, 17.14], [-4.29, -1.61, 16.91], [-8.64, 2.41, 6.94], [-7.2, 0.94, 6.98], [-8.64, 0.01, 8.26], [-7.2, 3.38, 8.29], [-8.64, 2.54, 9.78], [-7.2, 0.84, 9.8], [-8.64, 0.0, 11.23], [-7.2, 3.39, 11.24], [-8.64, 2.54, 12.71], [-7.2, 0.85, 12.71], [-8.64, -0.0, 14.19], [-7.21, 3.38, 14.12], [-8.64, 2.54, 15.65], [-7.21, 0.81, 15.68], [-8.66, -0.19, 17.16], [-7.21, 3.4, 16.88], [-5.76, 2.41, 6.94], [-4.32, 0.94, 6.98], [-5.76, 0.01, 8.26], [-4.32, 3.38, 8.29], [-5.76, 2.54, 9.78], [-4.32, 0.84, 9.8], [-5.76, 0.0, 11.23], [-4.32, 3.39, 11.24], [-5.76, 2.54, 12.7], [-4.32, 0.85, 12.7], [-5.76, -0.0, 14.16], [-4.32, 3.39, 14.12], [-5.77, 2.53, 15.62], [-4.31, 0.83, 15.66], [-5.79, -0.16, 17.03], [-4.35, 3.44, 16.87], [-2.88, 2.41, 6.94], [-1.44, 0.94, 6.98], [-2.88, 0.01, 8.26], [-10.08, -1.69, 8.29], [-11.52, -2.54, 9.78], [-1.44, 0.84, 9.8], [-2.88, 0.0, 11.23], [-10.08, -1.68, 11.24], [-11.52, -2.53, 12.71], [-1.44, 0.86, 12.7], [-2.88, 0.01, 14.17], [-10.08, -1.69, 14.14], [-11.53, -2.53, 15.67], [-1.44, 0.82, 15.66], [-2.86, -0.14, 17.08], [-10.13, -1.64, 16.88], [-8.64, -2.67, 6.94], [-7.2, -4.14, 6.98], [-8.64, -5.07, 8.26], [-7.2, -1.69, 8.29], [-8.64, -2.54, 9.78], [-12.96, 0.84, 9.8], [-14.4, 0.0, 11.23], [-7.2, -1.68, 11.24], [-8.64, -2.53, 12.71], [-7.2, -4.22, 12.7], [-14.4, 0.0, 14.15], [-7.21, -1.69, 14.13], [-8.65, -2.54, 15.66], [-12.96, 0.83, 15.66], [-5.73, 4.91, 17.01], [-7.18, -1.64, 16.87], [-7.58, -4.02, 33.38], [-8.78, -1.91, 32.39], [-7.1, -2.33, 30.26], [-9.26, -3.6, 30.27], [-7.58, -4.02, 28.13], [-8.78, -1.91, 27.23], [-7.58, -4.02, 25.28], [-8.78, -1.91, 24.37], [-7.1, -2.33, 22.25], [-9.26, -3.59, 22.26], [-7.58, -4.02, 20.12], [-8.76, -1.84, 19.29], [-2.3, 1.9, 33.38], [-12.14, -1.06, 32.39], [-10.46, -1.48, 30.26], [-3.98, 2.32, 30.27], [-2.3, 1.9, 28.13], [-12.14, -1.06, 27.23], [-2.3, 1.9, 25.28], [-12.14, -1.06, 24.37], [-10.46, -1.47, 22.28], [-3.99, 2.32, 22.23], [-2.28, 1.94, 20.18], [-12.06, -1.04, 19.37], [-5.66, 2.75, 33.38], [-1.1, -0.21, 32.39], [-5.18, 4.44, 30.26], [-7.34, 3.17, 30.27], [-5.66, 2.75, 28.13], [-1.1, -0.21, 27.23], [-5.66, 2.75, 25.28], [-1.1, -0.21, 24.37], [-5.2, 4.44, 22.23], [-7.35, 3.16, 22.21], [-5.68, 2.75, 20.1], [-1.16, -0.13, 19.19], [-3.26, -1.48, 33.38], [-4.46, 0.63, 32.39], [-2.78, 0.21, 30.26], [-4.94, -1.06, 30.27], [-3.26, -1.48, 28.13], [-4.46, 0.63, 27.23], [-3.26, -1.48, 25.28], [-4.46, 0.63, 24.37], [-2.79, 0.2, 22.22], [-4.94, -1.07, 22.23], [-3.31, -1.54, 20.1], [-4.44, 0.62, 19.05], [-6.62, -0.64, 33.38], [-7.82, 1.48, 32.39], [-6.14, 1.06, 30.26], [-8.3, -0.21, 30.27], [-6.62, -0.64, 28.13], [-7.82, 1.48, 27.23], [-6.62, -0.64, 25.28], [-7.82, 1.48, 24.37], [-6.14, 1.05, 22.21], [-8.29, -0.21, 22.27], [-6.63, -0.66, 20.12], [-7.87, 1.4, 19.05], [-9.98, 0.21, 33.38], [-5.42, -2.75, 32.39], [-9.5, 1.9, 30.26], [-11.66, 0.63, 30.27], [-9.98, 0.21, 28.13], [-5.42, -2.75, 27.23], [-9.98, 0.21, 25.28], [-5.42, -2.75, 24.37], [-9.5, 1.9, 22.25], [-11.67, 0.64, 22.27], [-9.97, 0.23, 20.17], [-5.51, -2.92, 19.09]], "relaxed_positions_A": [[-5.76, -2.67, 6.94], [-10.08, 0.94, 6.98], [-11.52, 0.01, 8.26], [-4.32, -1.69, 8.29], [-5.76, -2.54, 9.78], [-10.08, 0.84, 9.8], [-11.52, 0.0, 11.23], [-4.32, -1.68, 11.24], [-5.76, -2.54, 12.7], [-10.08, 0.85, 12.71], [-11.52, 0.0, 14.18], [-4.32, -1.69, 14.15], [-5.76, -2.52, 15.65], [-10.07, 0.86, 15.72], [-11.54, -0.05, 17.16], [-4.29, -1.57, 16.88], [-8.64, 2.41, 6.94], [-7.2, 0.94, 6.98], [-8.64, 0.01, 8.26], [-7.2, 3.38, 8.29], [-8.64, 2.54, 9.78], [-7.2, 0.84, 9.8], [-8.64, 0.0, 11.23], [-7.2, 3.39, 11.24], [-8.64, 2.54, 12.71], [-7.2, 0.85, 12.7], [-8.64, 0.0, 14.19], [-7.2, 3.38, 14.14], [-8.64, 2.56, 15.65], [-7.21, 0.84, 15.68], [-8.66, -0.19, 17.18], [-7.23, 3.45, 16.86], [-5.76, 2.41, 6.94], [-4.32, 0.94, 6.98], [-5.76, 0.01, 8.26], [-4.32, 3.38, 8.29], [-5.76, 2.54, 9.78], [-4.32, 0.84, 9.8], [-5.76, 0.0, 11.23], [-4.32, 3.39, 11.24], [-5.76, 2.54, 12.7], [-4.32, 0.85, 12.7], [-5.76, 0.0, 14.16], [-4.32, 3.38, 14.14], [-5.77, 2.54, 15.64], [-4.31, 0.87, 15.67], [-5.78, -0.11, 17.04], [-4.37, 3.49, 16.86], [-2.88, 2.41, 6.94], [-1.44, 0.94, 6.98], [-2.88, 0.01, 8.26], [-10.08, -1.69, 8.29], [-11.52, -2.54, 9.78], [-1.44, 0.84, 9.8], [-2.88, 0.0, 11.23], [-10.08, -1.68, 11.24], [-11.52, -2.54, 12.71], [-1.44, 0.85, 12.7], [-2.88, 0.01, 14.18], [-10.08, -1.69, 14.15], [-11.53, -2.51, 15.69], [-1.43, 0.85, 15.67], [-2.86, -0.12, 17.09], [-10.12, -1.59, 16.86], [-8.64, -2.67, 6.94], [-7.2, -4.14, 6.98], [-8.64, -5.07, 8.26], [-7.2, -1.69, 8.29], [-8.64, -2.54, 9.78], [-12.96, 0.84, 9.8], [-14.4, 0.0, 11.23], [-7.2, -1.68, 11.24], [-8.64, -2.53, 12.7], [-7.2, -4.22, 12.7], [-14.4, 0.01, 14.15], [-7.2, -1.69, 14.14], [-8.64, -2.51, 15.65], [-12.96, 0.86, 15.66], [-5.73, 4.97, 17.02], [-7.16, -1.6, 16.85], [-7.59, -4.02, 33.51], [-8.79, -1.9, 32.52], [-7.11, -2.32, 30.39], [-9.27, -3.59, 30.4], [-7.59, -4.02, 28.26], [-8.79, -1.9, 27.36], [-7.59, -4.02, 25.41], [-8.79, -1.9, 24.5], [-7.1, -2.32, 22.36], [-9.26, -3.59, 22.36], [-7.56, -4.0, 20.2], [-8.78, -1.85, 19.32], [-2.31, 1.9, 33.51], [-12.15, -1.06, 32.52], [-10.47, -1.48, 30.39], [-3.99, 2.33, 30.4], [-2.31, 1.91, 28.26], [-12.15, -1.06, 27.36], [-2.31, 1.91, 25.41], [-12.15, -1.06, 24.5], [-10.46, -1.46, 22.38], [-4.0, 2.33, 22.34], [-2.28, 1.96, 20.26], [-12.1, -1.04, 19.4], [-5.67, 2.75, 33.51], [-1.11, -0.21, 32.52], [-5.19, 4.44, 30.39], [-7.35, 3.17, 30.4], [-5.67, 2.75, 28.26], [-1.11, -0.21, 27.36], [-5.67, 2.75, 25.41], [-1.11, -0.21, 24.5], [-5.2, 4.45, 22.33], [-7.36, 3.17, 22.32], [-5.69, 2.74, 20.22], [-1.17, -0.11, 19.23], [-3.27, -1.48, 33.51], [-4.47, 0.64, 32.52], [-2.79, 0.21, 30.39], [-4.95, -1.06, 30.4], [-3.27, -1.48, 28.26], [-4.47, 0.64, 27.36], [-3.27, -1.48, 25.41], [-4.47, 0.64, 24.5], [-2.79, 0.21, 22.32], [-4.95, -1.06, 22.33], [-3.3, -1.53, 20.2], [-4.44, 0.64, 19.11], [-6.63, -0.63, 33.51], [-7.83, 1.48, 32.52], [-6.15, 1.06, 30.39], [-8.31, -0.21, 30.4], [-6.63, -0.63, 28.26], [-7.83, 1.48, 27.36], [-6.63, -0.63, 25.41], [-7.83, 1.48, 24.5], [-6.15, 1.06, 22.32], [-8.3, -0.21, 22.36], [-6.64, -0.67, 20.2], [-7.85, 1.44, 19.09], [-9.99, 0.21, 33.51], [-5.43, -2.75, 32.52], [-9.51, 1.91, 30.39], [-11.67, 0.64, 30.4], [-9.99, 0.21, 28.26], [-5.43, -2.75, 27.36], [-9.99, 0.21, 25.41], [-5.43, -2.75, 24.5], [-9.51, 1.9, 22.35], [-11.68, 0.64, 22.37], [-9.98, 0.23, 20.23], [-5.48, -2.88, 19.16]], "largest_force_eV_per_A": 0.046}, "notes_on_the_results": {"warnings": ["HfSiS has few states at its Fermi level, which its faces, strain or doping can therefore move, and it's calculated without spin–orbit coupling."]}, "run_times": ["structure search with the learned potential PET-MAD and D3 (152 atoms): 184 s on 16 vCPUs (AMD EPYC).", "r²SCAN+rVV10 relaxation of a slab in our DFT code, 3 runs (72 to 152 atoms): 46 to 272 s each on 16 vCPUs (AMD EPYC, Intel Xeon).", "r²SCAN+rVV10 single point of a slab in our DFT code (152 atoms): 478 s on 60 vCPUs (Intel Xeon).", "r²SCAN+rVV10 single point of a slab in our DFT code, 2 runs (72 to 80 atoms): 166 to 282 s each on 16 vCPUs (AMD EPYC)."]}